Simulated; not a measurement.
{"formula": "Ba2MgAlTe5", "space_group": "Cmc2_1", "property": "relaxed structure and formation energy", "method": {"name": "r²SCAN+rVV10", "program": "dft", "known_error": "On compounds with a large volume per atom in our tests, it missed measured formation enthalpies by 0.06 eV per atom and volumes by 1.7% on average. Its competing phases and elements may have used any of our builds. Put on one zero, their energies agreed within 0.13 meV per atom in nine of ten, but about one magnetic run in fifty ended in another state."}, "notes": ["DFT took every step of the relaxation. No distortion of lower symmetry was looked for, except any that an order of spins or orbitals brings, so the crystal may be unstable against one.", "The values with spin–orbit coupling rest on a further run, with no atom moved. All the others leave it out.", "The hull is built from a list of measured and predicted phases of these elements, in the same method. Most of those were relaxed by a learned potential and then loosely by DFT, which in a few left the potential's cell as it was.", "The states at the Fermi level are averaged over about 0.1 eV.", "A label such as Ba1 counts that element's sites, in the structure's order.", "The formation energy is relative to bcc Ba, hcp Mg, fcc Al and trigonal Te.", "Our list of phases has no other structure of this formula, so none was compared."], "caution": "Some of these results are doubtful; see the notes after them.", "structure": {"cell": {"a": 4.434, "b": 20.212, "c": 13.722}, "sites": [["Ba", "4a", 0, 0.124, 0], ["Ba", "4a", 0, 0.1224, 0.3767], ["Mg", "4a", 0, 0.2187, 0.7107], ["Al", "4a", 0, 0.4295, 0.1228], ["Te", "4a", 0, 0.0497, 0.7305], ["Te", "4a", 0, 0.2964, 0.346], ["Te", "4a", 0, 0.3049, 0.0625], ["Te", "4a", 0, 0.3576, 0.6903], ["Te", "4a", 0, 0.4957, 0.9621]], "relaxed_in": "r²SCAN+rVV10", "before_relaxation": {"source": "a calculated one from the Alexandria database", "space_group": "Cmc2_1", "cell": {"a": 4.462, "b": 20.777, "c": 13.81}, "sites": [["Ba", "4a", 0, 0.1213, 0], ["Ba", "4a", 0, 0.1233, 0.3782], ["Mg", "4a", 0, 0.2173, 0.7142], ["Al", "4a", 0, 0.427, 0.1254], ["Te", "4a", 0, 0.0538, 0.7341], ["Te", "4a", 0, 0.2948, 0.3512], ["Te", "4a", 0, 0.3048, 0.0656], ["Te", "4a", 0, 0.3537, 0.6908], ["Te", "4a", 0, 0.4934, 0.9652]]}}, "values": {"formation_energy_eV_per_atom": -1.257, "energy_above_hull_meV_per_atom": 96, "cohesive_energy_eV_per_atom": 3.76, "band_gap_eV": 0.0, "states_at_fermi_level_per_eV_per_atom": 0.5, "unenhanced_sommerfeld_coefficient_mJ_per_K2_per_mol_of_atoms": 1.18, "density_g_per_cm3": 5.21, "volume_Å3_per_atom": 34.17, "magnetic_order": "none", "formation_energy_with_spin_orbit_eV_per_atom": -1.262, "band_gap_with_spin_orbit_eV": 0.0, "states_at_fermi_level_with_spin_orbit_per_eV_per_atom": 0.44, "dimensions_of_bonding": 3, "is_polar": true, "nearest_neighbours_Å": {"Al–Te": 2.58, "Mg–Te": 2.82, "Ba–Te": 3.41}, "neighbours": {"Ba1": "8 Te at 3.45 to 3.99 Å [1 more Te at 4.73 Å]", "Ba2": "8 Te at 3.41 to 4.02 Å", "Mg": "6 Te (5 at 2.82 to 3.05 and 1 at 3.43 Å) [MgTe₆ octahedron, uneven bonds, angles 81 to 100°]", "Al": "4 Te (1 at 2.58, 1 at 2.65 and 2 at 2.70 Å) [AlTe₄ tetrahedron, angles 103 to 113°]", "Te1": "2 Al at 2.70 Å (111° apart), 1 Mg at 3.43 Å and 2 Ba at 3.99 and 4.02 Å", "Te2": "2 Mg at 2.91 Å (99° apart) and 3 Ba (2 at 3.46 and 1 at 3.54 Å)", "Te3": "1 Al at 2.65 Å, 2 Mg at 3.05 Å and 3 Ba (2 at 3.69 and 1 at 3.76 Å)", "Te4": "1 Mg at 2.82 Å and 4 Ba (2 at 3.41 and 2 at 3.45 Å)", "Te5": "1 Al at 2.58 Å and 4 Ba (2 at 3.45 and 2 at 3.46 Å)"}, "shortest_distances_of_other_pairs_Å": {"Mg–Al": 3.92}, "lowest_mixture_of_other_formulas": [{"formula": "Ba2MgTe3", "space_group": "Pnma", "share_of_atoms": 0.444, "formation_energy_eV_per_atom": -1.759, "structure_is_from": "Alexandria"}, {"formula": "BaAl2Te4", "space_group": "P4/nbm", "share_of_atoms": 0.389, "formation_energy_eV_per_atom": -1.061, "structure_is_from": "the Materials Project"}, {"formula": "MgTe2", "space_group": "Pa-3", "share_of_atoms": 0.111, "formation_energy_eV_per_atom": -0.716, "structure_is_from": "the Materials Project"}, {"formula": "BaTe2", "space_group": "I4/mcm", "share_of_atoms": 0.056, "formation_energy_eV_per_atom": -1.433, "structure_is_from": "the Materials Project"}], "energy_above_that_mixture_meV_per_atom": 96}, "notes_on_the_results": {"notes": ["Through its 8 Te, Ba1 shares faces with 3 Ba and 1 Mg, edges with 3 Ba and 2 Mg, and corners with 4 Ba, 2 Mg and 5 Al. Through its 8 Te, Ba2 shares faces with 3 Ba, edges with 3 Ba, 3 Mg and 2 Al, and corners with 4 Ba, 3 Mg and 2 Al. Through its 6 Te, Mg shares a face with 1 Ba, edges with 5 Ba, 2 Mg and 2 Al, and corners with 5 Ba. Through its 4 Te, Al shares edges with 2 Ba and 2 Mg, and corners with 7 Ba and 2 Al (Al–Te–Al 111°).", "Started from a learned potential's guess instead, DFT relaxes the crystal into another form, which isn't clearly lower.", "No lower state came from starting with parallel or opposed spins."]}, "run_times": {"relaxation_and_ground_state": ["The learned potential PET-MAD, first guess at the structure, which DFT may not use (18 atoms): 21 s on 4 vCPUs (AMD EPYC).", "r²SCAN+rVV10 single point, 2 runs (18 atoms, 20 k-points, spin-polarised): 90 to 93 s each on 4 vCPUs (Intel Xeon).", "r²SCAN+rVV10 single point, 26 runs: from 10 s (18 atoms, 81 k-points, light settings) to 98 s (36 atoms, 40 k-points, spin-polarised, light settings) on 16 vCPUs, summing to 21 min.", "r²SCAN+rVV10 relaxation, 7 runs: from 45 s (18 atoms, 24 k-points, spin-polarised, 6 steps) to 3.7 min (36 atoms, 80 k-points, spin-polarised, 2 steps) on 16 vCPUs (Intel Xeon), summing to 15 min.", "r²SCAN+rVV10 single point with band energies (18 atoms, 80 k-points, bands at 98 k-points): 73 s on 16 vCPUs (Intel Xeon).", "r²SCAN+rVV10 single point with density of states (18 atoms, 60 k-points, 480-point k-mesh for the density of states): 33 s on 16 vCPUs (AMD EPYC).", "r²SCAN+rVV10+SOC single point with density of states (18 atoms, 60 k-points, 480-point k-mesh for the density of states): 3.3 min on 16 vCPUs (Intel Xeon).", "Together these used 11 vCPU-hours."]}}